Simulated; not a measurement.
{"formula": "BaCaRu2O8", "space_group": "R-3", "property": "refractive index and optical absorption", "method": {"name": "r²SCAN by independent particles, moved to HSE06's gap, without excitons, local fields, phonons or spin–orbit coupling", "program": "dft", "known_error": "We have no test on magnets, and in our tests on 54 other crystals with direct gaps over 1.2 eV, it missed the refractive index measured below the gap by 3% on average."}, "notes": ["The onsets share the error of HSE06's gap. In our one test on a magnet of a 4d or 5d metal HSE06's gap was about 2 eV wider than the measured one, and in 44 magnetic insulators of 3d metals it missed by 0.7 eV on average.", "The remaining notes are on the crystal's structure and ground state.", "r²SCAN can choose the wrong magnetic order, or give one to a crystal that really has none."], "caution": "Some of these results are doubtful; see the notes after them.", "values": {"refractive_index_at_long_wavelengths": 2.09, "electronic_permittivity": 4.39, "refractive_index_at_589_nm": 2.21, "refractive_index_at_589_nm_by_polarisation": {"across c": 2.21, "along c": 2.2}, "birefringence_at_long_wavelengths": 0.039, "birefringence_at_589_nm": 0.015, "abbe_number": null, "onset_of_direct_absorption_at_1_per_μm_eV": 2.64, "onset_above_band_gap_eV": 0.08, "onset_of_direct_absorption_at_10_per_μm_eV": 2.78, "direct_absorption_at_589_nm_per_μm": 0, "efficiency_of_an_ideal_solar_cell_0.5_μm_thick_by_direct_absorption_percent": 8.2}, "structure": {"cell": {"a": 5.374, "c": 22.233}, "sites": [["Ba", "3a", 0, 0, 0], ["Ca", "3b", 0, 0, 0.5], ["Ru", "6c", 0, 0, 0.2464], ["O", "6c", 0, 0, 0.3262], ["O", "18f", 0.0028, 0.3574, 0.4387]], "relaxed_in": "r²SCAN", "starting_structure": "a calculated one from the Alexandria database"}, "ground_state": {"method": "r²SCAN", "program": "dft", "energy_above_hull_meV_per_atom": 86, "magnetic_order": "antiferromagnetic"}, "notes_on_the_results": {"notes": ["Every transition is moved up by 1.32 eV, which makes the least direct gap 2.56 eV, as in HSE06. That is also its band gap.", "The transition across r²SCAN's least direct gap is weak: its Kane energy 2|p|²/m is 0.01 eV, as a mean over polarisations (0.01 across c and 0.02 along c). The first transition at that point whose mean Kane energy is 1 eV or more lies 2.25 eV higher.", "Some polarisation reaches 1 per μm at 2.58 eV, and at 2.67 eV all of them do, a spread of 0.10 eV. By axis, it is first reached at 2.67 eV across c and 2.58 eV along c.", "Up to 10 eV, the mean ε₂, smoothed by 0.1 eV, has 6 peaks, of which the lowest in energy and the most prominent are 1.6 at 2.8 eV, 7.0 at 4.9 eV, 5.9 at 6.9 eV and 6.5 at 8.1 eV.", "The mean index rises by 0.1799 from 656 to 486 nm, for an Abbe number of 6.7, which doesn't count, since the crystal absorbs at or near those wavelengths.", "Sunlight (AM1.5G) offers 5.5 mA/cm² above the band gap of 2.56 eV, of which a film 500 nm thick on a mirror, with no reflection at its front, absorbs 4.0. With only the radiative loss of a perfect absorber with that gap, a film's efficiency would be 8.2%. That is as uncertain as the absorption near the edge.", "The shift exceeds the gap that it corrects, so the strength of the absorption near the edge is uncertain. Where that absorption is strong, the index is uncertain too, even at long wavelengths. In a magnet one shift for all transitions is crude, and those within an ion's own shell, which colour many such crystals, are missing.", "The remaining notes are on the crystal's structure and ground state.", "Without a U, the gap in r²SCAN of a compound with moments on an open d shell can be several times too narrow.", "The ground state leaves out spin–orbit coupling, which is strong on Ru, and can change or remove the moments, and with them the order and any gap."]}, "run_times": {"this_property": ["HSE06 single point with band energies (24 atoms, 25 k-points, bands at 3 k-points, spin-polarised): 59 s on 16 vCPUs (Intel Xeon).", "r²SCAN single point with independent-particle optics (24 atoms, 98 k-points, 217 bands, k·p interpolation between the k-points, spin-polarised): 55 s on 16 vCPUs (AMD EPYC).", "r²SCAN single point with independent-particle optics (24 atoms, 98 k-points, 1 k-point for the optics, 72 empty bands, spin-polarised): 22 s on 16 vCPUs (AMD EPYC).", "Together these used 36 vCPU-minutes."]}}